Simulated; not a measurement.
{"formula": "Rb4NpO5", "space_group": "I4", "property": "relaxed structure and formation energy", "method": {"name": "r²SCAN", "program": "dft", "known_error": "On compounds of Pa to Cm in our tests, with or without rVV10, it missed over 50 measured formation enthalpies by 0.07 to 0.08 eV per atom and 147 volumes by 2.2% on average."}, "notes": ["A learned potential took the relaxation's first steps, and DFT finished it. No distortion of lower symmetry was looked for, except any that an order of spins or orbitals brings, so the crystal may be unstable against one.", "The values with spin–orbit coupling rest on a further run, with no atom moved and the spins started along c. All the others leave it out. With Pa to Cm we haven't tested the coupling's effect on the formation energy against measurement, and it can differ much between functionals and between programs.", "The hull is built from a list of measured and predicted phases of these elements, in the same method. Most of those were relaxed by a learned potential and then loosely by DFT, which in a few left the potential's cell as it was.", "In our tests the cohesive energies of Th to Cm missed by up to 1 eV per atom.", "A label such as O1 counts that element's sites, in the structure's order.", "The formation energy is relative to bcc Rb, α-Np and O₂ molecules.", "A partly filled 5f shell has several states in r²SCAN, and a calculation can end in one that is up to 0.1 eV per atom above the lowest, with another gap and another ranking of the magnetic orders.", "The moments on neptunium are the spins alone, without the orbital moment, which opposes the spin and is usually as large or larger. The real moments on neptunium, and their order, may be quite different, or they may vanish.", "Neptunium has no stable isotope, so this crystal is radioactive.", "Its gap is called direct or indirect in the zone of the magnetic cell, which is twice as large as the crystal's primitive cell and folds its bands. r²SCAN puts the filled 5f levels of neptunium too high and the empty ones too low, so the real gap may be much wider than r²SCAN's, as it was by 1.5 to 2 eV in our tests of three dioxides.", "With spin–orbit coupling a gap in r²SCAN is usually too narrow, so it needn't be nearer the real one than the gap without.", "r²SCAN can choose the wrong magnetic order, or give one to a crystal that really has none."], "values": {"formation_energy_eV_per_atom": -2.277, "energy_above_hull_meV_per_atom": 7, "cohesive_energy_eV_per_atom": 4.43, "band_gap_eV": 1.79, "gap_is_direct": true, "least_direct_gap_eV": 1.79, "density_g_per_cm3": 5.29, "volume_Å3_per_atom": 20.69, "magnetic_order": "antiferromagnetic", "kind_of_order_is_decided_in_this_method": true, "net_moment_μB_per_formula_unit": 0.0, "formation_energy_with_spin_orbit_eV_per_atom": -2.301, "band_gap_with_spin_orbit_eV": 1.48, "dimensions_of_bonding": 3, "is_polar": true, "nearest_neighbours_Å": {"Np–O": 2.0, "Rb–O": 2.79}, "neighbours": {"Rb": "6 O (5 at 2.79 to 2.86 and 1 at 3.48 Å)", "Np": "5 O (4 at 2.00 and 1 at 2.11 Å) [NpO₅ square pyramid]", "O1": "1 Np at 2.11 Å and 4 Rb at 2.79 Å", "O2": "1 Np at 2.00 Å and 5 Rb (4 at 2.83 to 2.86 and 1 at 3.48 Å)"}, "shortest_distances_of_other_pairs_Å": {"Rb–Np": 3.81, "Rb–Rb": 3.87}, "lowest_mixture_of_other_formulas": [{"formula": "Rb6NpO6", "space_group": "R-3", "share_of_atoms": 0.65, "formation_energy_eV_per_atom": -2.056, "structure_is_by_analogy": true}, {"formula": "Rb2NpO4", "space_group": "I4/mmm", "share_of_atoms": 0.35, "formation_energy_eV_per_atom": -2.708, "structure_is_from": "the Materials Project"}], "energy_above_that_mixture_meV_per_atom": 7}, "structure": {"cell": {"a": 8.691, "c": 5.479}, "sites": [["Rb", "8c", 0.0983, 0.3, 0], ["Np", "2a", 0, 0, 0.4817], ["O", "2a", 0, 0, 0.0972], ["O", "8c", 0.073, 0.218, 0.4989]], "relaxed_in": "r²SCAN", "before_relaxation": {"source": "a calculated one from the Alexandria database", "space_group": "I4", "cell": {"a": 8.85, "c": 5.604}, "sites": [["Rb", "8c", 0.1057, 0.2951, 0], ["Np", "2a", 0, 0, 0.4785], ["O", "2a", 0, 0, 0.1044], ["O", "8c", 0.0687, 0.2175, 0.4987]]}}, "notes_on_the_results": {"notes": ["The lowest orders that were compared lie within 1 meV per magnetic atom of each other, so in this method the crystal would order only below about 10 K, if at all, unless other pairs of spins couple more strongly.", "Another structure of this formula, one built by analogy with a form of Na₄NpO₅, in space group I4/m, lies 15 meV per atom above the crystal."]}, "run_times": {"relaxation_and_ground_state": ["The learned potential PET-OMat, first guess at the structure, which DFT may not use (10 atoms): 8 s on 4 vCPUs (AMD EPYC).", "r²SCAN single point, 7 runs: from 8 s (10 atoms, 32 k-points, light settings) to 93 s (20 atoms, 16 k-points, spin-polarised, light settings) on 4 vCPUs, summing to 4.3 min.", "r²SCAN single point, 6 runs (spin-polarised): from 17 s (20 atoms, 16 k-points, light settings) to 79 s (20 atoms, 128 k-points) on 16 vCPUs, summing to 3.2 min.", "r²SCAN relaxation (10 atoms, 45 k-points, spin-polarised, 8 steps): 83 s on 4 vCPUs (Intel Xeon).", "r²SCAN single point with band energies, 3 runs (20 atoms, spin-polarised): from 24 s (18 k-points, bands at 13 k-points) to 3.3 min (128 k-points, bands at 104 k-points) on 16 vCPUs, summing to 5.3 min.", "r²SCAN+SOC single point with band energies, 2 runs (20 atoms, 18 k-points): 67 s (bands at 13 k-points) and 40 min (with a search for the band edges over many further k-points) on 16 vCPUs.", "Together these used 14 vCPU-hours."]}}